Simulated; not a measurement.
{"formula": "Cu4Sn7S16", "space_group": "R3m", "property": "effective masses", "method": {"name": "r²SCAN without spin–orbit coupling or phonons, as the bare bands' conductivity masses, averaged over each edge's carriers at 300 K", "program": "The DFT code and BoltzTraP2 26.3.1", "known_error": "Our tests don't cover masses that fail their checks, or that are from a gap under 0.1 eV."}, "notes": ["Carrier masses, by BoltzTraP2 on the DFT code's bands in r²SCAN without spin–orbit coupling, whose gap is 0.05 eV. They are averaged over the carriers in all of a band edge's valleys at 300 K, with one relaxation time. Below, k is in the reciprocal axes of the conventional cell. The figures in these notes are only a guide, and aren't given as values.", "The remaining notes are on the crystal's structure and ground state.", "r²SCAN puts Cu's and Ag's filled d levels too high, so such a compound's gap is typically 0.6 to 1.1 eV too narrow, and can close."], "caution": "Some of these results are doubtful; see the notes after them.", "structure": {"cell": {"a": 7.382, "c": 36.37}, "sites": [["Cu", "3a", 0, 0, 0], ["Cu", "3a", 0, 0, 0.1076], ["Cu", "3a", 0, 0, 0.295], ["Cu", "3a", 0, 0, 0.5875], ["Sn", "3a", 0, 0, 0.7981], ["Sn", "9b", 0.1634, 0.8366, 0.3776], ["Sn", "9b", 0.1659, 0.8341, 0.8799], ["S", "3a", 0, 0, 0.1713], ["S", "3a", 0, 0, 0.4191], ["S", "3a", 0, 0, 0.6725], ["S", "3a", 0, 0, 0.9207], ["S", "9b", 0.159, 0.841, 0.2533], ["S", "9b", 0.1616, 0.8384, 0.7538], ["S", "9b", 0.171, 0.829, 0.5049], ["S", "9b", 0.1736, 0.8264, 0.0038]], "relaxed_in": "r²SCAN", "starting_structure": "a calculated one from the Materials Project"}, "values": {"electron_mass_mₑ": null, "hole_mass_mₑ": null}, "ground_state": {"method": "r²SCAN", "program": "dft", "energy_above_hull_meV_per_atom": 13, "magnetic_order": "none"}, "notes_on_the_results": {"notes": ["Electrons, whose edge lies at Γ: 0.33 mₑ in the ab plane and 0.43 along c, with a harmonic mean of 0.36. Their density-of-states mass, with all bands and valleys, is 0.32 mₑ. At the edge's own wavevector, the next band lies 0.25 eV higher. Among the states within 0.1 eV of the edge, that vertical distance falls to about 0.12 eV.", "Holes, whose edge lies at the zone-boundary point k = (0, 0.5, 1): 1.15 mₑ in the ab plane and 17.4 along c, with a harmonic mean of 1.67. Their density-of-states mass, with all bands and valleys, is 6.29 mₑ. At the edge's own wavevector, the next band lies 0.55 eV lower. Among the states within 0.1 eV of the edge, that vertical distance falls to about 0.10 eV.", "With a gap under 0.1 eV the masses are unsure, since a slight error in the levels could close it, or change a light mass greatly.", "The remaining notes are on the crystal's structure and ground state.", "The ground state's band edges weren't searched for again with spin–orbit coupling, so its gap with that may be too wide."]}, "run_times": {"this_property": ["r²SCAN single point with band energies, 6 runs (27 atoms, 108 k-points): from 25 s (bands at 16 k-points) to 4.4 min (bands at 256 k-points) on 16 vCPUs, summing to 11 min.", "BoltzTraP2, band interpolation and Boltzmann transport (27 atoms, 6 bands, 383 irreducible k-points): 6 s on 4 vCPUs (AMD EPYC).", "Together these used 3.0 vCPU-hours."]}}